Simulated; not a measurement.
{"formula": "KB3O5", "space_group": "C2/c", "property": "orbital make-up of the electronic states", "method": {"name": "r²SCAN, with Löwdin's projections of the states", "program": "our DFT code", "known_error": "In our tests on 61 crystals, our DFT code and VASP agreed within 0.05 eV on a centre and 1 point on a share nine times in ten, but another choice of orbitals often changes a share by 10 to 60% of itself, and typically moves a centre by 0.1 eV, or by 0.3 for an early metal's d and 0.7 for a metal's p."}, "notes": ["Our DFT code projects the states on free atoms' orbitals, made orthogonal by Löwdin's method, and our own script averages over energy, so counts and shares are approximate.", "A shell's centre is the mean energy of the middle 80% of its filled states, over all its element's atoms, and its marks are the means around their 10% and 90% points. Its count includes its share of the bonds, so a formally empty shell has one too.", "What a shell has below the lowest energy that is counted, as in the 2s bands of N, O and F, is left out, so its count can be short.", "Energies are from the valence-band top, and states are counted down to −12 eV, or −17 for K 3p. A shell may have gaps between its marks, so its centre is a mean and needn't be a level. Weight in a distant band can pull a mark far out, and the centre too.", "The shares of the highest filled and the lowest empty state are means over any states that are degenerate with them. Those within 0.3 eV can differ, since a flatter band nearby can outweigh that state.", "The remaining notes are on the crystal's structure and ground state.", "The gap in r²SCAN is typically 20 to 30% too narrow, by our tests."], "caution": "Some of these results are doubtful; see the notes after them.", "values": {"filled_shells": {"K 3p": {"electrons_per_atom": 6.0, "centre_eV": -11.43, "lower_mark_eV": -11.7, "upper_mark_eV": -11.3}, "B 2p": {"electrons_per_atom": 1.1, "centre_eV": -5.3, "lower_mark_eV": -7.9, "upper_mark_eV": -2.4}, "O 2p": {"electrons_per_atom": 4.9, "centre_eV": -3.18, "lower_mark_eV": -7.6, "upper_mark_eV": -0.7}}, "shares_within_0.3_eV_of_the_valence_band_top_percent": {"O 2p": 97, "B 2p": 1, "the rest": 2}, "shares_within_0.3_eV_of_the_conduction_band_bottom_percent": {"O 2p": 3, "B 2p": 2, "the rest": 95}, "shares_of_the_highest_filled_state_percent": {"O 2p": 97, "B 2p": 1, "the rest": 2}, "shares_of_the_lowest_empty_state_percent": {"O 2p": 2, "B 2p": 1, "the rest": 97}}, "structure": {"cell": {"a": 9.624, "b": 8.777, "c": 9.083, "beta": 104.3}, "sites": [["K", "8f", 0.0796, 0.1622, 0.4426], ["B", "8f", 0.0762, 0.4584, 0.9358], ["B", "8f", 0.1738, 0.2426, 0.8178], ["B", "8f", 0.2078, 0.4981, 0.2394], ["O", "8f", 0.0811, 0.4857, 0.1013], ["O", "8f", 0.0867, 0.2981, 0.9052], ["O", "8f", 0.166, 0.4473, 0.3737], ["O", "8f", 0.1761, 0.0886, 0.7955], ["O", "8f", 0.2478, 0.1594, 0.247]], "relaxed_in": "r²SCAN", "starting_structure": "a calculated one from the Materials Project"}, "ground_state": {"method": "r²SCAN", "program": "our DFT code", "energy_above_hull_meV_per_atom": 5, "magnetic_order": "none"}, "notes_on_the_results": {"notes": ["The highest energy at which K 3p holds most of the states is −11.25 eV, and the next band begins 1.60 eV above that.", "The rest of the states lies in shells that aren't named, such as most elements' outer s, or in no orbital, as between the atoms. At the conduction-band bottom it is so large that the named shells are a poor description. Most metals' empty p shells aren't projected on, so their neighbours' counts and shares take in part of that weight."]}, "run_times": {"this_property": ["Our DFT code, r²SCAN single point with density of states (36 atoms, 48 k-points, 567-point k-mesh for the density of states): 46 s on 16 vCPUs (AMD EPYC)."]}}